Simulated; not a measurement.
{"formula": "Hf2PtZn", "space_group": "Amm2", "property": "electric field gradients and quadrupole couplings", "method": {"name": "r²SCAN", "program": "dft", "known_error": "These runs use's own PAW data, which differ from the ground state's."}, "notes": ["The gradients are for atoms at rest. Vzz is the tensor's principal value of largest size. A coupling is the size of eQVzz/h, for the isotope's tabulated quadrupole moment Q (Stone, IAEA, INDC(NDS)-0833, 2021). A site's number counts its element's sites in the structure's order.", "Spin–orbit coupling is left out, which can move the gradients at and beside Hf and Pt. In our tests it moved some heavy elements' by next to nothing, and Bi's in Bi₂Se₃ by over half.", "We haven't compared a gradient at Pt with measurement, so the known error doesn't cover it."], "caution": "Some of these results are doubtful; see the notes after them.", "structure": {"cell": {"a": 4.227, "b": 3.396, "c": 10.244}, "sites": [["Hf", "2a", 0, 0, 0], ["Hf", "2b", 0.5, 0, 0.2951], ["Pt", "2a", 0, 0, 0.7296], ["Zn", "2b", 0.5, 0, 0.5659]], "relaxed_in": "r²SCAN", "starting_structure": "a calculated one from the Alexandria database"}, "values": {"sites": {"Hf1": {"Vzz_1e21_V_per_m2": 14.3, "asymmetry": 0.04, "isotope": "177Hf", "quadrupole_coupling_size_MHz": 1166, "highest_NQR_line_MHz": 250}, "Hf2": {"Vzz_1e21_V_per_m2": 7.21, "asymmetry": 0.27, "isotope": "177Hf", "quadrupole_coupling_size_MHz": 588, "highest_NQR_line_MHz": 125}, "Pt": {"Vzz_1e21_V_per_m2": 30.6, "asymmetry": 0.04, "Vzz_axis": "along b"}, "Zn": {"Vzz_1e21_V_per_m2": 4.97, "asymmetry": 0.21, "isotope": "67Zn", "quadrupole_coupling_size_MHz": 14.7, "highest_NQR_line_MHz": 4.36}}}, "ground_state": {"method": "r²SCAN", "program": "dft", "energy_above_hull_meV_per_atom": 50, "magnetic_order": "none"}, "notes_on_the_results": {"notes": ["By Löwdin's projections in the DFT code, Pt's d orbitals hold 8.87 electrons, and dxy + dx²−y² − (dxz + dyz)/2 − dz² is −0.09, with z along the axis of Vzz. These counts move charge from anions to cations, so they compare only between sites with like neighbours, and to about 0.03 electron. A positive imbalance makes Vzz more positive, but uneven p orbitals, which aren't counted, often outweigh it.", "The gradient at Pt is what is left of large parts that cancel.", "At Hf1, Hf2 and Zn, a coarser mesh of k-points may change the gradient by up to a quarter, or by 0.04 × 10²¹ V/m² where it is small."]}, "run_times": {"this_property": ["r²SCAN single point with electric field gradients (4 atoms, 13,068 k-points): 47 s on 16 vCPUs (Intel Xeon).", "r²SCAN single point with electric field gradients on a coarser k-mesh as a check (4 atoms, 5,616 k-points): 6.2 min on 4 vCPUs (Intel Xeon).", "r²SCAN single point (4 atoms, 3,000 k-points): 84 s on 4 vCPUs (AMD EPYC).", "Together these used 43 vCPU-minutes."]}}